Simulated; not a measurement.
{"formula": "CuI", "space_group": "F-43m", "property": "relaxed structure and ground state", "method": {"name": "LDA", "program": "dft", "in_general": "The crystal is relaxed with density functional theory in a plane-wave PAW code, using LDA, the local density approximation, with spin. DFT starts from a learned potential's guess (PET-MAD or PET-OMat) where that lies near the starting structure, and from the starting structure too where the guess goes far. A few collinear magnetic orders are tried wherever a moment survives, and the relaxation keeps the starting symmetry unless such an order lowers it. All this is at 0 K, for perfectly ordered crystals, without zero-point energy, spin–orbit coupling, a Hubbard U or long-range dispersion forces.", "caveats": ["Spin–orbit coupling, which is left out, may narrow this gap. In our tests on 207 iodides, pooled over methods from PBE and r²SCAN to hybrids and G₀W₀, it took 0.2 eV off the gap in the median, and up to 0.5.", "Its PAW files were made for PBE, and in tests two programs' LDA formation energies typically differed by 0.01 eV per atom, and by 0.02 in oxides."]}, "values": {"volume_Å3_per_atom": 25.2, "density_g_per_cm3": 6.27, "formation_energy_eV_per_atom": -0.11, "band_gap_eV": 1.22, "least_direct_gap_eV": 1.22, "magnetic_order": "none"}, "structure": {"cell": {"a": 5.864}, "sites": [["Cu", "4a", 0, 0, 0], ["I", "4c", 0.25, 0.25, 0.25]], "relaxed_in": "LDA", "starting_structure": "a measured one from the Crystallography Open Database", "before_relaxation": {"space_group": "F-43m", "cell": {"a": 6.054}, "sites": [["Cu", "4a", 0, 0, 0], ["I", "4c", 0.25, 0.25, 0.25]]}}, "measured": ["Measured at an unlisted temperature: a = 6.054 Å (Hull and Keen, Physical Review B, 1994; COD 9013920). The relaxed volume is 9.1% smaller."], "notes_on_the_results": {"notes": ["Relaxed CuI: space group F-43m, 2 atoms in the primitive cell, 25.20 Å³ per atom, 6.27 g/cm³", "Neighbours: Cu has 4 I at 2.54 Å [CuI₄ tetrahedron]. I has 4 Cu at 2.54 Å.", "Formation energy: −0.110 eV per atom, from fcc Cu (space group Fm-3m) and solid I₂ (space group Cmce).", "Magnetism: no moments. No lower state came from starting with parallel or opposed spins.", "Band gap (LDA): 1.22 eV, direct, at Γ. Spin–orbit coupling, which is left out, may narrow this gap. In our tests on 207 iodides, pooled over methods from PBE and r²SCAN to hybrids and G₀W₀, it took 0.2 eV off the gap in the median, and up to 0.5."]}, "run_times": {"this_calculation": ["LDA single point, 5 runs: from 1 s (2 atoms, 128 k-points, light settings) to 2 s (4 atoms, 64 k-points, spin-polarised, light settings) on 4 vCPUs, summing to 7 s.", "LDA relaxation (2 atoms, 6×6×6 k-mesh, 3 steps): 3 s on 4 vCPUs (Intel Xeon).", "LDA single point with band energies, 2 runs (2 atoms, 6×6×6 k-mesh): 1 s (bands at 45 k-points) and 1 s (bands at 8 k-points) on 4 vCPUs (Intel Xeon).", "Together these used 48 vCPU-seconds."]}}